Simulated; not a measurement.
{"formula": "Sr3U4N9", "space_group": "R3", "property": "refractive index and optical absorption", "method": {"name": "r²SCAN by independent particles, moved to HSE06's gap, without excitons, local fields, phonons or spin–orbit coupling", "program": "dft", "known_error": "We have no test on magnets, and in our tests on 54 other crystals with direct gaps over 1.2 eV, it missed the refractive index measured below the gap by 3% on average."}, "notes": ["Spin–orbit coupling, which is left out, splits a partly filled f shell, and may change the gap and this spectrum markedly.", "The onsets share the error of HSE06's gap. We have no test on such magnets, and in our tests on four magnetic dioxides of actinides HSE06 missed the measured gap by 0.3 eV on average.", "Coordinates of k are in the reciprocal axes of the conventional cell.", "The remaining notes are on the crystal's structure and ground state.", "A partly filled 5f shell has several states in r²SCAN, and a calculation can end in one that is up to 0.1 eV per atom above the lowest, with another gap and another ranking of the magnetic orders. An order of the 5f electrons can distort a crystal far more here than it really does: in our tests it strained a cubic one by 3.5%. In our tests against measurement, r²SCAN bound U₂N₃ too strongly, by 0.12 to 0.15 eV per atom, though it had UN's formation energy right.", "The ground state's moments on uranium are the spins alone, without the orbital moments that spin–orbit coupling brings. The real moments on uranium, and their order, may be quite different, or they may vanish.", "r²SCAN puts the filled 5f levels of uranium too high and the empty ones too low, so the real gap may be much wider than r²SCAN's.", "With spin–orbit coupling a gap in r²SCAN is usually too narrow, so it needn't be nearer the real one than the gap without.", "r²SCAN can choose the wrong magnetic order, or give one to a crystal that really has none."], "caution": "Some of these results are doubtful; see the notes after them.", "structure": {"cell": {"a": 6.028, "c": 25.078}, "sites": [["Sr", "3a", 0, 0, 0], ["Sr", "3a", 0, 0, 0.1637], ["Sr", "3a", 0, 0, 0.5743], ["U", "3a", 0, 0, 0.2983], ["U", "3a", 0, 0, 0.4275], ["U", "3a", 0, 0, 0.7369], ["U", "3a", 0, 0, 0.8657], ["N", "9b", 0.03, 0.5715, 0.0265], ["N", "9b", 0.1121, 0.3349, 0.9159], ["N", "9b", 0.1244, 0.7744, 0.4749]], "relaxed_in": "r²SCAN", "starting_structure": "a calculated one from the Alexandria database"}, "values": {"refractive_index_at_long_wavelengths": 3.1, "electronic_permittivity": 9.61, "refractive_index_at_589_nm": 3.14, "refractive_index_at_589_nm_by_polarisation": {"across c": 3.1, "along c": 3.22}, "birefringence_at_long_wavelengths": 0.062, "birefringence_at_589_nm": 0.119, "abbe_number": null, "onset_of_direct_absorption_at_1_per_μm_eV": 1.22, "onset_above_band_gap_eV": 0.1, "onset_of_direct_absorption_at_10_per_μm_eV": 1.22, "direct_absorption_at_589_nm_per_μm": 5.3, "efficiency_of_an_ideal_solar_cell_0.5_μm_thick_by_direct_absorption_percent": 29.5}, "ground_state": {"method": "r²SCAN", "program": "dft", "energy_above_hull_meV_per_atom": 53, "magnetic_order": "ferrimagnetic", "kind_of_order_is_decided_in_this_method": false}, "notes_on_the_results": {"notes": ["Every transition is moved up by 0.75 eV, which makes the least direct gap 1.22 eV, as in HSE06. The band gap in HSE06 is 1.12 eV, and without a phonon or the flip of a spin nothing is absorbed between the two.", "The transition across r²SCAN's least direct gap, at a point near k = (0.32, 0.35, 0.28), is weak: its Kane energy 2|p|²/m is 0.04 eV, as a mean over polarisations (0.05 across c and 0.00 along c). No transition at that point up to 3.0 eV higher has a mean Kane energy of 1 eV. But absorption is strong just above that gap, so the transition across the least direct gap doesn't describe the edge.", "Up to 8 eV, the mean ε₂, smoothed by 0.1 eV, has peaks of 4.8 at 1.3 eV, 9.3 at 3.2 eV and 7.5 at 6.0 eV.", "Light of 589 nm lies above the direct gap, so the index there is the real part of a complex one, which we haven't tested and which can change fast with the wavelength. The mean index rises by 0.7490 from 656 to 486 nm, for an Abbe number of 2.9, which doesn't count, since the crystal absorbs at or near those wavelengths.", "Sunlight (AM1.5G) offers 43.8 mA/cm² above the band gap of 1.12 eV, of which a film 500 nm thick on a mirror, with no reflection at its front, absorbs 38.9 by direct transitions. With only the radiative loss of a perfect absorber with that gap, a film's efficiency would be 29.5%. That is as uncertain as the absorption near the edge.", "The shift exceeds the gap that it corrects, so the strength of the absorption near the edge is uncertain. Where that absorption is strong, the index is uncertain too, even at long wavelengths. In a magnet one shift for all transitions is crude, and those within an ion's own shell, which colour many such crystals, are missing. With uranium, spin–orbit coupling could lower the edge by anything from almost nothing to about 1.2 eV, and no value from this spectrum is corrected for that. If p, d or f levels of uranium form a band edge, spin–orbit coupling mixes them, which can brighten a weak or forbidden transition, though not one that parity forbids. r²SCAN misplaces the f levels of uranium, so the transitions from or to them are unreliable.", "The remaining notes are on the crystal's structure and ground state.", "The crystal's relaxation began in space group R32 with 16 atoms in the primitive cell, and didn't keep that symmetry.", "The magnetic order is undecided, since the lowest states are too close to rank with confidence.", "Against the structure on which the magnetic orders were first compared, the lowest one's relaxation shifts atoms by up to 0.20 Å."]}, "run_times": {"this_property": ["HSE06 single point with band energies, 2 runs (16 atoms, 32 k-points, spin-polarised): 2.6 min (bands at 4 k-points) and 8.0 min (bands at 3 k-points) on 16 vCPUs.", "PBEsol+U single point, 2 runs (16 atoms, 16 k-points, spin-polarised): 32 s to 2.1 min each on 4 vCPUs (Intel Xeon).", "PBEsol+U search for the lowest filling of the orbitals (16 atoms, 16 k-points, spin-polarised, light settings): 2.8 min on 4 vCPUs (Intel Xeon).", "r²SCAN single point with independent-particle optics, 2 runs (16 atoms, 196 k-points, spin-polarised): 2.0 min (1 k-point for the optics, 83 empty bands) and 11 min (117 empty bands, k·p interpolation between the k-points) on 16 vCPUs (Intel Xeon).", "Together these used 6.7 vCPU-hours."]}}